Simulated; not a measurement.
{"formula": "Sr2CaBi2", "space_group": "P-3m1", "property": "effective masses", "method": {"name": "r²SCAN+rVV10 without spin–orbit coupling or phonons, as the bare bands' conductivity masses, averaged over each edge's carriers at 300 K", "program": "The DFT code and BoltzTraP2 26.3.1", "known_error": "In our tests on two lead chalcogenides, of whose gaps spin–orbit coupling takes much, masses without it were about four times the measured ones or more."}, "notes": ["A carrier's mass is the harmonic mean over directions.", "The distance to the next band is the least at one k-point, among the states within 0.1 eV of the edge.", "The remaining notes are on the crystal's structure and ground state.", "The ground state's two gaps alone don't show whether spin–orbit coupling has inverted the bands.", "Without spin–orbit coupling, the gap in r²SCAN+rVV10 of a compound of Pb, Bi or Po can be far wider than the real one, as it is in PbTe and Bi₂Te₃.", "With spin–orbit coupling a gap in r²SCAN+rVV10 is usually too narrow, unless the bands are inverted, so it needn't be nearer the real one than the gap without."], "caution": "Some of these results are doubtful; see the notes after them.", "values": {"electron_mass_mₑ": 0.14, "electron_masses_by_direction_mₑ": {"in the ab plane": 0.14, "along c": 0.13}, "electron_density_of_states_mass_mₑ": 0.13, "effective_density_of_conduction_states_at_300_K_per_cm3": 1.1e+18, "conduction_bottom_at": "Γ", "distance_to_the_next_conduction_band_eV": 0.79, "hole_mass_mₑ": 0.29, "hole_masses_by_direction_mₑ": {"in the ab plane": 1.6, "along c": 0.11}, "hole_density_of_states_mass_mₑ": 0.77, "effective_density_of_valence_states_at_300_K_per_cm3": 1.7e+19, "valence_top_at": "Γ", "distance_to_the_next_valence_band_eV": 1.02}, "structure": {"cell": {"a": 5.554, "c": 7.14}, "sites": [["Sr", "2d", "1/3", "2/3", 0.3107], ["Ca", "1a", 0, 0, 0], ["Bi", "2d", "1/3", "2/3", 0.7955]], "relaxed_in": "r²SCAN+rVV10", "starting_structure": "a guess, made by putting other elements into another crystal's structure, and relaxing or resizing it with learned potentials"}, "ground_state": {"method": "r²SCAN+rVV10", "program": "dft", "energy_above_hull_meV_per_atom": 64, "magnetic_order": "none"}, "notes_on_the_results": {"notes": ["Spin–orbit coupling, which is left out, takes much of HSE06's gap, so the real masses may be far from these, and even several times lighter.", "Spin–orbit coupling may invert these bands, which would make these masses false."]}, "run_times": {"this_property": ["r²SCAN+rVV10 single point with band energies, 2 runs (5 atoms, 144 k-points): 11 s (bands at 38 k-points) and 20 s (bands at 113 k-points) on 4 vCPUs (AMD EPYC).", "r²SCAN+rVV10 single point with band energies, 4 runs (5 atoms, 144 k-points): from 7 s (bands at 222 k-points) to 8 s (bands at 320 k-points) on 16 vCPUs, summing to 31 s.", "BoltzTraP2, band interpolation and Boltzmann transport (5 atoms, 2 bands, 493 irreducible k-points): 14 s on 4 vCPUs (AMD EPYC).", "Together these used 11 vCPU-minutes."]}}